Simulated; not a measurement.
{"title": "The binding of Ta–C pairs in Mo", "host": {"structure": "body-centred cubic", "space_group": "Im-3m (229)", "sites_in_the_supercell": 108, "its_shortest_side_Å": 13.4}, "method": "Plane-wave PAW DFT in VASP 6.6.1, at 0 K and with no zero-point energy, in one periodic supercell of the ideal crystal. The learned potential PET-MAD proposed starts, and r²SCAN relaxed them. PBEsol and RPBE are single points on those structures, scaled to each one's own volume, and might themselves prefer others. All three share r²SCAN's corrections for a denser k-mesh and for elastic images. Relaxations were at a fixed lattice, at 420 eV on a 2×2×2 Γ-centred mesh. The pairs' began shaken, and any symmetry that they nearly ended with was then made exact. The guests' values are from final single points at 500 eV, on a 3×3×3 Γ-centred mesh, with Gaussian smearing of 0.2 eV extrapolated to none. The denser mesh is 5×5×5 Γ-centred, with r²SCAN's density held, so VASP warns of its stress and forces, which aren't used. The potential relaxed 37 placings of the pair, and r²SCAN 4 of those: the nearest few, and the potential's lowest. So a lower form, or a bound one further apart, can have been missed. Of the forms that the potential's lowest led to, 1 lay over 0.12 eV above r²SCAN's lowest at the relaxations' settings, and went no further. Sites are compared without the correction for images, with a replaced atom going to the bulk. Alone, Ta was first relaxed without spin, and then given a starting moment in the final point. No lone moment over 0.15 μB lasted, and the pairs ran without spin. A run with spin began with a few cycles of PBEsol+U, which aren't meant to converge, so that its moments started full. No value has a U.", "definitions": "A binding energy is the total energy of the two lone guests' cells, less that of the pair's cell and the perfect one, so it's positive where they attract. It's corrected for each cell's elastic energy with its periodic images, by point dipoles in an anisotropic continuum, from r²SCAN's stresses and stiffness in all three methods. Each guest is on the site that r²SCAN found lowest for it alone, of those listed as tried, and may shift in a pair. Only the lowest place of each sort is given, and another, such as a second kind of void, can lie within 0.03 eV. The host lacks only the atoms that the guests replace. No further vacancy, antisite or third guest takes part, and nothing precipitates, though any of those may lie far lower. Spins are collinear, with no spin–orbit coupling. A relaxation volume is that by which the free crystal would swell, and a moment is that in the atom's own sphere. A guest's neighbours are the host's atoms up to 0.35 Å beyond its nearest. A lone guest's offset of under 0.1 Å from its site may only be left from a shaken start.", "lab_check": "Pairs of a substitutional and an interstitial guest missed our mark against measurements. For O with Ti, V and Ta in Nb, r²SCAN binds too weakly by 0.19, 0.14 and 0.24 eV (27, 25 and 80%), so its mean error is 37% of their mean binding, where the mark was 30%. The signs and the order are right. Those measurements (Lauf and Altstetter, Acta Metall. 27, 1979) rest on a model of trapping in alloys of a few per cent. No other host, and no interstitial but O, was checked.", "known_errors": "The cell's size is probably the largest error. Going from 108 to 256 atoms moved r²SCAN's binding energy of the closest pair by 0.004 eV (2%) for Al–Al in Cu and 0.005 (10%) for Cu–Cu in Al, but by 0.08 (48%) for Ti–O in Al, whose greatest fell by 0.06 (60%). So one of under about 0.1 eV may be the cell's, even where the methods agree. Relaxing at the coarser settings can leave 0.02 eV, which is 20% of a weak binding of 0.1 eV. In five cases, denser meshes moved r²SCAN's by up to 0.024 eV (at most 14% of a case's largest), and the other two methods', with the shared correction, by up to 0.04 (at most 42%). In two, a higher cutoff with harder datasets moved them by up to 0.008 eV (5%). Those tests moved a lone guest's relaxation volume by up to 1.3 Å³ (20%). A harder search with the same potential, from another seed, found no lower pair in 6 of 6 cases. All these tests were in Al or Cu, but for one of the self-consistent mesh in Mo. Halving the smearing moves a binding energy by 0.005 eV on average (5% of a weak one), and by up to 0.025. No second code has repeated these values.", "host's_volume_per_atom_Å³": {"r²SCAN": 15.7, "PBEsol": 15.36, "RPBE": 16.04}, "lone_guests_in_r²SCAN": {"Ta": {"site": "in place of Mo", "neighbours_Å": "8 Mo at 2.75", "off_its_site_Å": 0.0, "Bader_charge": 0.6, "moment_μB": 0.0, "relaxation_volume_Å³": 2.0, "principal_elastic_dipoles_eV": [3.5, 3.5, 3.5]}, "C": {"site": "between the sites", "other_sites_tried_eV_above_it": {"off-centre in a vacancy of Mo": 1.43}, "neighbours_Å": "2 Mo at 1.95, 4 Mo at 2.18", "Bader_charge": -1.49, "relaxation_volume_Å³": 8.7, "principal_elastic_dipoles_eV": [8.5, 8.5, 27.2]}}, "pairs": [{"distance_Å": 1.99, "binding_energy_eV": {"r²SCAN": -0.239, "PBEsol": -0.289, "RPBE": -0.266}, "of_which_the_corrections_eV": {"for_images": 0.013, "to_the_densest_mesh": 0.003}, "r²SCAN": {"shared_neighbours": 4, "change_in_relaxation_volume_Å³": 0.3, "host's_largest_move_Å": 0.39, "Ta": {"neighbours_Å": "4 Mo at 2.64, 1 Mo at 2.90, 4 Mo at 2.92", "off_its_site_Å": 0.37, "Bader_charge": 0.79}, "C": {"neighbours_Å": "1 Mo at 1.92, 4 Mo at 2.19", "Bader_charge": -1.56}}}, {"distance_Å": 2.22, "binding_energy_eV": {"r²SCAN": 0.163, "PBEsol": 0.141, "RPBE": 0.145}, "of_which_the_corrections_eV": {"for_images": 0.01, "to_the_densest_mesh": 0.0}, "r²SCAN": {"shared_neighbours": 4, "change_in_relaxation_volume_Å³": 0.0, "host's_largest_move_Å": 0.37, "Ta": {"neighbours_Å": "4 Mo at 2.77, 2 Mo at 2.80, 2 Mo at 2.92, 2 Mo at 3.10", "off_its_site_Å": 0.05, "Bader_charge": 0.82}, "C": {"neighbours_Å": "2 Mo at 1.95, 1 Mo at 2.14, 2 Mo at 2.19", "Bader_charge": -1.55}}}, {"distance_Å": 3.53, "binding_energy_eV": {"r²SCAN": 0.051, "PBEsol": 0.048, "RPBE": 0.045}, "of_which_the_corrections_eV": {"for_images": 0.012, "to_the_densest_mesh": -0.002}, "r²SCAN": {"shared_neighbours": 2, "change_in_relaxation_volume_Å³": 0.0, "host's_largest_move_Å": 0.37, "Ta": {"neighbours_Å": "2 Mo at 2.75, 4 Mo at 2.76, 2 Mo at 2.77", "off_its_site_Å": 0.02, "Bader_charge": 0.61}, "C": {"neighbours_Å": "2 Mo at 1.95, 4 Mo at 2.18", "Bader_charge": -1.49}}}], "greatest_binding_energy_of_these_eV": {"r²SCAN": 0.163, "PBEsol": 0.141, "RPBE": 0.145}, "the_methods'_agreement": {"the_closest_form": "repels in r²SCAN, PBEsol and RPBE", "each_method's_lowest_form": "attracts in r²SCAN, PBEsol and RPBE", "methods_that_prefer_another_form_than_r²SCAN's_by_over_0.02_eV": "none"}, "pairing_constant": {"about": "The number of pairs over the product of the lone guests' numbers, all three counted per host atom, in a dilute solution at equilibrium. It's summed over the listed forms that bind, each by its number of orientations, and has no vibrational or magnetic entropy, so it's good only to an order of magnitude at best. It's less sure where a lone guest rattles on its site, as F does in Cu, whose 24 orientations could as well count as one. The guests may not move fast enough to reach it.", "log10_at_100_°C": {"r²SCAN": 2.8, "PBEsol": 2.6, "RPBE": 2.6}, "log10_at_400_°C": {"r²SCAN": 1.9, "PBEsol": 1.8, "RPBE": 1.8}}, "atoms_near_r²SCAN's_lowest_pair_Å": "Ta 0.00 0.00 0.00; C -1.57 -1.57 0.00; Mo -1.54 -1.54 1.95; Mo -1.54 -1.54 -1.95; Mo -3.09 -3.09 0.00; Mo 0.00 -3.10 0.00; Mo -3.10 0.00 0.00; Mo -1.55 1.63 1.61; Mo 1.63 -1.55 -1.61; Mo 1.63 -1.55 1.61; Mo -1.55 1.63 -1.61; Mo 1.63 1.63 1.59; Mo 1.63 1.63 -1.59; Mo 3.18 0.04 0.00; Mo 0.04 3.18 0.00; Mo 0.07 0.07 3.22; Mo 0.07 0.07 -3.22", "run_times": ["a reference's energy against its size, by r²SCAN in VASP (1 atoms): 62 s on 32 vCPUs (AMD EPYC).", "a reference's energy against its size, by PBEsol in VASP (1 atoms): 46 s on 32 vCPUs (AMD EPYC).", "a reference's energy against its size, by RPBE in VASP (1 atoms): 48 s on 32 vCPUs (AMD EPYC).", "a relaxation by r²SCAN at the quick settings, in VASP, 10 runs (108 to 109 atoms): 2,053 to 13,450 s each on 32 vCPUs (AMD EPYC).", "the strained host, for its stiffness, by r²SCAN in VASP, 6 runs (1 atoms): 311 to 1,766 s each on 32 vCPUs (AMD EPYC).", "tests of the perfect cell for a distortion and a moment, by r²SCAN in VASP (108 atoms): 12,443 s on 32 vCPUs (AMD EPYC).", "a single point by r²SCAN at the final settings, and on a denser mesh with its density held, in VASP, 7 runs (108 to 109 atoms): 4,574 to 14,481 s each on 32 vCPUs (AMD EPYC, Intel Xeon).", "a search with the learned potential PET-MAD, 6 runs: 36 to 112 s each on 8 vCPUs (AMD EPYC).", "a single point by PBEsol at the final settings, in VASP, 6 runs (108 to 109 atoms): 833 to 2,047 s each on 32 vCPUs (AMD EPYC, Intel Xeon).", "a single point by RPBE at the final settings, in VASP, 6 runs (108 to 109 atoms): 1,046 to 2,975 s each on 32 vCPUs (AMD EPYC, Intel Xeon)."]}